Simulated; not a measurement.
{"series": "The ions of RuO2Hₙ, in the gas", "what_changes": "the number of H ligands, n", "about": "These values are gathered from the members' own records, and the series may have further members that aren't given here. A pair of members is compared in the methods that have both. The methods disagree on it if two put it in opposite orders, each by more than any stated margin, and it's otherwise too close to tell if one is within that margin. Signs are counted likewise. A percentage is null where the mean size is within the margin. Agreement between methods doesn't show that they're right.", "quantities": [{"quantity": "the vertical ionisation energy, in eV", "methods_and_checks": ["Single points in PySCF, in a triple-zeta basis with diffuse functions (quadruple zeta for CCSD(T)), on ωB97X-D3(BJ) structures, with a shared spin–orbit shift and, unless the value is vertical, zero-point energy. A member may never have been made. The check that follows covers only the members that are marked as within it. On 24 measured vertical ionisation energies of transition metals' compounds (d⁰ and d¹⁰ halides and oxides, metallocenes and two carbonyls), ωB97M-V is off by a mean of 0.22 eV (2.3%), which passes the limit of 5% that was set beforehand, as do its trends."], "members": [{"member": "RuO2", "note": "It's within the check. ωB97M-V is 0.46 eV from CCSD(T) for this value, so the main value is unsure.", "ωB97M-V": 10.41, "r²SCAN-D4": 9.78, "B2GP-PLYP-D3(BJ)": 9.78, "CCSD(T)": 9.96}, {"member": "RuO2H", "note": "In the reference determinant of CCSD(T), RuO2H⁺ at the neutral's structure is a mixture of spins (⟨S²⟩ is 0.76, against 0.00 for a pure singlet), which makes CCSD(T) less sure.", "ωB97M-V": 10.69, "PBE0-D3(BJ)": 10.64, "r²SCAN-D4": 10.44, "B2GP-PLYP-D3(BJ)": 10.24, "CCSD(T)": 10.6}, {"member": "RuO2H2", "note": "The double hybrid lies 0.96 eV outside the other functionals' range for this value. Either side may be wrong, as where one determinant describes a species badly. In the reference determinant of B2GP-PLYP-D3(BJ), RuO2H2⁺ at the neutral's structure is a mixture of spins (⟨S²⟩ is 0.99, against 0.75 for a pure doublet), which makes B2GP-PLYP-D3(BJ) less sure.", "ωB97M-V": 11.21, "PBE0-D3(BJ)": 11.06, "r²SCAN-D4": 10.83, "B2GP-PLYP-D3(BJ)": 12.17, "CCSD(T)": 10.99}]}, {"quantity": "the adiabatic ionisation energy, in eV"}, {"quantity": "the adiabatic electron affinity, in eV", "methods_and_checks": ["Single points in PySCF, in a triple-zeta basis with diffuse functions (quadruple zeta for CCSD(T)), on ωB97X-D3(BJ) structures, with a shared spin–orbit shift and, unless the value is vertical, zero-point energy. A member may never have been made. Each ion has the lowest form that any start reached. Other isomers weren't searched for, and may lie lower. The check that follows covers only the members that are marked as within it. On 36 measured adiabatic electron affinities of transition metals' compounds (mostly oxides and carbonyls, with only two halides), ωB97M-V is off by a mean of 0.20 eV (9.8%), which passes the limit of 12% that was set beforehand, as do its trends."], "members": [{"member": "RuO2", "ωB97M-V": 2.26, "PBE0-D3(BJ)": 2.28, "r²SCAN-D4": 2.37, "B2GP-PLYP-D3(BJ)": 2.12, "CCSD(T)": 2.27}, {"member": "RuO2H", "ωB97M-V": 2.98, "PBE0-D3(BJ)": 2.79, "r²SCAN-D4": 2.66, "B2GP-PLYP-D3(BJ)": 2.72, "CCSD(T)": 2.89}, {"member": "RuO2H2", "ωB97M-V": 2.17, "PBE0-D3(BJ)": 2.1, "r²SCAN-D4": 2.0, "B2GP-PLYP-D3(BJ)": 1.75, "CCSD(T)": 1.9}], "agreement": {"margin": 0.05, "all methods": {"on_each_member's_sign": {"agree": 3, "disagree": 0}, "on_each_pair's_order": {"agree": 3, "disagree": 0}}, "PBE0-D3(BJ) against ωB97M-V": {"on_each_member's_sign": {"agree": 3, "disagree": 0}, "on_each_pair's_order": {"agree": 3, "disagree": 0}, "mean_difference": -0.08, "mean_absolute_difference_as_percent_of_the_mean_size": 3.8, "mean_absolute_difference_in_changes_between_members_as_percent_of_their_mean_size": 25.9}, "r²SCAN-D4 against ωB97M-V": {"on_each_member's_sign": {"agree": 3, "disagree": 0}, "on_each_pair's_order": {"agree": 3, "disagree": 0}, "mean_difference": -0.127, "mean_absolute_difference_as_percent_of_the_mean_size": 8.1, "mean_absolute_difference_in_changes_between_members_as_percent_of_their_mean_size": 53.1}, "B2GP-PLYP-D3(BJ) against ωB97M-V": {"on_each_member's_sign": {"agree": 3, "disagree": 0}, "on_each_pair's_order": {"agree": 3, "disagree": 0}, "mean_difference": -0.273, "mean_absolute_difference_as_percent_of_the_mean_size": 11.1, "mean_absolute_difference_in_changes_between_members_as_percent_of_their_mean_size": 34.6}, "CCSD(T) against ωB97M-V": {"on_each_member's_sign": {"agree": 3, "disagree": 0}, "on_each_pair's_order": {"agree": 3, "disagree": 0}, "mean_difference": -0.117, "mean_absolute_difference_as_percent_of_the_mean_size": 5.0, "mean_absolute_difference_in_changes_between_members_as_percent_of_their_mean_size": 34.6}}}, {"quantity": "the peak of the total cross section for ionisation by electrons, in Å²", "methods_and_checks": ["The binary-encounter-Bethe (BEB) model, on PySCF's Hartree–Fock orbitals with its threshold moved to DFT's ionisation energy, or on G₀W₀'s levels from ωB97X-D3(BJ). Both have core potentials beyond Ne. On 1 measured peak cross section of a transition metal's compound, BEB on Hartree–Fock's levels is off by 0.30 Å² (2.0%), but that is too few to judge."], "members": [{"member": "RuO2", "BEB on Hartree–Fock's levels": 7.18}, {"member": "RuO2H", "note": "Hartree–Fock's electronic state is only partly like DFT's, so the sum on its levels is rougher than usual.", "BEB on Hartree–Fock's levels": 7.01, "BEB on G₀W₀'s levels": 8.38}, {"member": "RuO2H2", "BEB on Hartree–Fock's levels": 7.32, "BEB on G₀W₀'s levels": 8.59}]}, {"quantity": "the mean static electronic polarisability, in Å³", "methods_and_checks": ["ωB97M-V without its VV10 term, in PySCF, with all electrons in x2c-TZVPPall and diffuse functions. The polarisability is the electronic part alone, from the dipole in small static fields. The check that follows covers only the members that are marked as within it. On 16 measured polarisabilities (of hydrides, halides, three metallocenes and OsO4), ωB97M-V is off by a mean of 0.31 Å³ (3.6%), which passes the limit of 6% that was set beforehand, as do its trends."], "members": [{"member": "RuO2", "note": "It's within the check.", "ωB97M-V": 5.69}, {"member": "RuO2H", "ωB97M-V": 6.38}, {"member": "RuO2H2", "ωB97M-V": 6.53}]}]}